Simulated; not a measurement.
{"material": "amorphous Ge₁₃Sb₉Te₇₁Se₇", "nominal_atomic_percent": {"Ge": 13.0, "Sb": 9.0, "Se": 7.0, "Te": 71.0}, "how_its_cells_were_made": "A learned potential (a NEP) cooled 6 melts of about 100 atoms (starting temperature 1200 K) at 0.7 K/ps, under 0.3 GPa, and another, PET-MAD, annealed them. VASP, in r²SCAN+rVV10 without spin, then relaxed each glass's atoms and volume at 0 K. The melts were cooled under a load, which was chosen to bring six trial glasses near their measured densities. So fast a quench leaves more disorder than a real glass has, and the composition may really crystallise or unmix.", "cell": "Number 3 of 6. One cell's values scatter about the glass's.", "atoms_in_the_cell": {"Ge": 13, "Sb": 8, "Se": 7, "Te": 70}, "structure": {"method": "A learned potential's quench, last relaxed in r²SCAN+rVV10 by our DFT code.", "cubic_cell_side_angstrom": 15.183, "positions_angstrom": {"Ge": [[1.04, 8.66, 1.17], [4.48, 9.09, 2.18], [12.49, 7.74, 11.73], [4.66, 4.05, 12.52], [14.38, 9.7, 14.03], [8.56, 1.97, 4.67], [1.18, 13.16, 0.57], [2.61, 15.01, 7.33], [13.42, 0.21, 1.1], [13.56, 5.5, 5.73], [13.96, 14.7, 8.61], [8.49, 9.17, 1.61], [4.12, 5.17, 0.64]], "Sb": [[6.37, 0.74, 1.96], [4.61, 11.22, 5.31], [1.68, 4.3, 8.47], [8.73, 14.51, 7.21], [2.74, 7.83, 6.83], [1.65, 11.47, 8.4], [11.32, 5.51, 8.78], [10.88, 7.72, 5.06]], "Se": [[1.25, 7.28, 3.09], [14.75, 7.5, 14.87], [2.71, 6.62, 9.15], [2.85, 9.87, 3.78], [12.73, 6.44, 3.72], [12.91, 7.07, 7.4], [10.74, 7.73, 10.11]], "Te": [[4.97, 11.76, 12.29], [0.69, 4.68, 12.11], [14.11, 12.55, 10.02], [3.45, 6.22, 13.51], [14.0, 4.45, 9.97], [4.1, 14.41, 3.05], [11.08, 11.96, 3.64], [11.61, 0.15, 3.02], [3.71, 9.18, 11.29], [4.2, 10.11, 7.92], [13.14, 10.5, 4.96], [11.99, 11.5, 7.39], [8.4, 6.06, 14.35], [3.56, 1.98, 11.39], [12.49, 1.71, 12.53], [6.44, 4.79, 10.72], [7.85, 8.76, 14.27], [10.91, 6.32, 0.24], [10.58, 10.71, 1.25], [0.75, 10.03, 11.89], [14.94, 7.61, 10.75], [13.17, 14.62, 6.11], [6.11, 14.1, 6.26], [7.71, 7.66, 8.79], [6.26, 7.98, 11.18], [5.83, 14.48, 13.23], [8.2, 14.62, 3.78], [6.44, 3.1, 3.62], [5.72, 3.34, 14.85], [14.76, 10.93, 1.23], [9.61, 5.47, 6.26], [0.28, 9.34, 7.19], [8.06, 10.84, 9.02], [0.98, 0.81, 9.16], [11.74, 0.58, 9.7], [6.54, 9.06, 5.04], [9.91, 0.15, 14.74], [14.58, 1.76, 5.6], [10.75, 2.78, 2.98], [2.82, 13.4, 11.73], [1.62, 12.98, 6.01], [0.25, 5.11, 2.04], [12.43, 5.6, 13.22], [8.26, 1.25, 12.2], [9.29, 11.08, 6.55], [8.2, 13.63, 9.88], [4.63, 14.06, 8.7], [3.19, 1.59, 5.51], [2.49, 3.54, 1.87], [0.49, 14.96, 2.31], [8.32, 2.16, 7.37], [0.94, 5.02, 5.75], [3.71, 12.75, 0.86], [0.27, 13.31, 13.28], [12.22, 3.27, 6.12], [7.76, 13.57, 15.03], [5.31, 6.64, 2.48], [8.98, 2.48, 0.73], [12.82, 13.37, 14.79], [3.25, 9.21, 15.07], [6.51, 10.83, 2.29], [10.25, 3.32, 12.15], [8.93, 6.99, 3.02], [4.21, 3.5, 7.2], [13.48, 2.54, 15.13], [6.64, 2.05, 10.03], [12.01, 9.98, 13.01], [11.13, 13.07, 10.21], [1.35, 2.19, 13.09], [5.93, 6.93, 6.78]]}}, "density": {"method": "The volume that VASP's r²SCAN+rVV10 gave after the learned potential's quench.", "known_error": "It was about 4% under the measured density in 32 chalcogenide glasses and films.", "g_per_cm3": 5.41}, "thermal_conductivity": {"method": "Calculated by the harmonic theory of Allen and Feldman, in r²SCAN+rVV10 without spin, by our plane-wave PAW DFT code. That relaxed the cell's atoms again at its volume, to 0.003 eV/Å, and found its force constants by perturbation theory, at 300 eV and Γ. They were interpolated to 4×4×4 wavevectors. The long-ranged forces of the Born charges are left out in this cell, where the filled and empty levels at that k-point, which may be a defect's, lie within 0.5 eV, and the levels there are smeared by 0.05 eV. A mode's diffusivity sums its couplings to the others by the heat flux, and we gave that sum's delta function a Gaussian's standard deviation of 0.27 meV, which is four spacings of the lower half of the modes. The modes have Bose–Einstein statistics, and the structure is frozen at every temperature. Anharmonicity, the long free paths of sound waves, any electrons' heat and a film's interfaces are left out.", "known_error": "It usually reads low, and it failed its check on changes. For about 35 chalcogenide glasses and films at room temperature, it gave a median of about 0.75 of the measured value, and 0.6 to 1.15 for eight in ten. Most bulk selenides read about 0.7, as did Ge₂Sb₂Te₅, the best-measured film, while one laboratory's films and two Te-rich glasses mostly read high. It followed the changes among bulk Ge–Ga–Se glasses, but among like tellurides it did worse than assuming none. Other temperatures are unchecked, and many such glasses soften or crystallise below 600 K.", "at_300_k_w_per_m_k": 0.123, "along_x_y_and_z_at_300_k_w_per_m_k": [0.135, 0.117, 0.116], "by_temperature_w_per_m_k": {"100 K": 0.117, "150 K": 0.121, "200 K": 0.122, "250 K": 0.122, "300 K": 0.123, "400 K": 0.123, "500 K": 0.123, "600 K": 0.123}}, "run_times": ["r²SCAN+rVV10 relaxation, perturbation theory and Allen–Feldman sums in our DFT code (98 atoms): 2,861 s on 16 vCPUs (AMD EPYC)."]}